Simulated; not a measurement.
{"formula": "CuV3O8", "space_group": "Cm", "property": "piezoelectric response", "method": {"name": "PBEsol+U (U = 7 eV on Cu and 2.4 eV on V), from the Berry phases and stresses of strained cells, the Born charges and the vibrations at Γ, at 0 K", "program": "dft", "known_error": "In our tests of r²SCAN on three crystals like wurtzite, d₃₃ was 2 to 20% from the measured one, and a soft crystal's coefficients, or those whose electrons' and atoms' parts largely cancel, can be much further off; none of those tests was on a magnet or was in PBEsol+U."}, "notes": ["The coefficients are the independent ones of one domain, in Voigt's notation, with x along a and y in the plane of a and b. e is for a held strain, and d for a free crystal. Both change sign in the inverted crystal.", "HSE06, or a U, can also open a gap in a crystal that is really a metal, and an insulator's response then doesn't apply to it.", "The remaining notes are on the crystal's structure and ground state.", "r²SCAN binds monovalent Cu in oxides too weakly against divalent Cu and the metal, by about 0.1 eV for each Cu atom in our test against measurement. So it makes Cu₂O unstable against CuO and Cu, though the real one is stable.", "Without a U, r²SCAN can turn an insulating oxide or halide with moments into a metal.", "r²SCAN can give a metal moments that are too large, or that the real one lacks, and can choose the wrong order."], "caution": "Some of these results are doubtful; see the notes after them.", "values": {"largest_longitudinal_e_C_per_m2": 1.4, "largest_longitudinal_d_pC_per_N": 17.6, "largest_shear_d_pC_per_N": 40.1, "size_of_hydrostatic_d_pC_per_N": 7.8, "largest_longitudinal_g_mV_m_per_N": 104, "largest_thickness_coupling_k2_percent": 4.5, "largest_shear_thickness_coupling_k2_percent": 9.7, "largest_clamped_film_e31f_C_per_m2": 1.11, "largest_harvesting_figure_GPa": 5.7, "e_C_per_m2": {"e11": -1.26, "e12": -0.03, "e13": -0.24, "e15": 0.02, "e24": 0.29, "e26": -0.55, "e31": -1.01, "e32": -0.25, "e33": -0.06, "e35": -0.08}, "d_pC_per_N": {"d11": -16.7, "d12": 8.7, "d13": 8.6, "d15": 8.3, "d24": 13.1, "d26": -24.3, "d31": -14.0, "d32": 4.6, "d33": 17.1, "d35": 0.1}, "elastic_constants_GPa": {"C11": 168, "C12": 122, "C13": 45.1, "C22": 202, "C23": 30.4, "C33": 25.2, "C44": 26.9, "C55": 20.2, "C66": 23.9, "C15": 10.6, "C25": -1.3, "C35": 4.3, "C46": 2.6}}, "structure": {"cell": {"a": 12.062, "b": 3.422, "c": 7.543, "beta": 108.13}, "sites": [["Cu", "2a", 0, 0, 0], ["V", "2a", 0.0827, 0, 0.5011], ["V", "2a", 0.2924, 0, 0.0593], ["V", "2a", 0.3893, 0, 0.6026], ["O", "2a", 0.0568, 0, 0.2787], ["O", "2a", 0.1499, 0, 0.9669], ["O", "2a", 0.2465, 0, 0.5872], ["O", "2a", 0.3238, 0, 0.2843], ["O", "2a", 0.4512, 0, 0.8341], ["O", "2a", 0.575, 0, 0.5771], ["O", "2a", 0.8383, 0, 1.0063], ["O", "2a", 0.9255, 0, 0.5484]], "relaxed_in": "r²SCAN", "starting_structure": "a calculated one from the Materials Project"}, "ground_state": {"method": "r²SCAN", "program": "dft", "energy_above_hull_meV_per_atom": 53, "magnetic_order": "ferrimagnetic", "kind_of_order_is_decided_in_this_method": false}, "notes_on_the_results": {"notes": ["For one entry of the Born tensor of the site O3, PBEsol+U, on its own structure, gives −6.92 e and HSE06 gives 10.24 e. So large a difference is rare in our runs, and either calculation's Born charges may be far off, as may any figure that rests on them.", "In r²SCAN the gap is under 0.3 eV, so the crystal was relaxed again in PBEsol+U, with a U of 7 eV on Cu and 2.4 eV on V. These results are for that crystal, and the structure that is given is the one from which it began. The new cell is 5.2% larger, and its gap on the k-mesh is 0.73 eV. Part of any difference from a crystal whose values are in another functional is then the functional's.", "The longitudinal e is largest in size along (x, y, z) = (0.96, 0.00, 0.27), at −1.40 C/m². Of that, +0.16 comes from the electrons with the atoms held, and −1.56 from the atoms' shifts.", "A plate's most nearly longitudinal thickness vibration has a coupling k² of up to 4.5%, with the plate's normal along (x, y, z) = (0.93, 0.00, 0.37). Along it, the static permittivity with the cell held is 30.4, and the stiffness against stretching is 159 GPa. A shear thickness vibration's k² is up to 9.7%, with the normal along b. Its motion is along (x, y, z) = (0.85, 0.00, −0.52), with an e of 0.62 C/m² in size and a stiffness at zero field of 22.3 GPa. The static permittivity along that normal is 17.8.", "In a film that its substrate holds in the plane, the transverse coefficient e₃₁,f, which is the charge on its faces for a stretch in the plane, is up to 1.11 C/m² in size, with the film's normal along (x, y, z) = (0.85, 0.00, 0.53). With that normal, e₃₁,f is +1.11 C/m² for a stretch along (x, y, z) = (0.00, 1.00, 0.00), against +0.12 for one across that. Of the +1.11, −0.39 comes from the electrons with the atoms held, and +1.50 from the atoms' shifts, to which the vibration at 257 cm⁻¹ (77% O and 23% V, by kinetic energy) gives +1.09. The harvesting figure e₃₁,f²/ε is up to 5.7 GPa, with the normal along (x, y, z) = (−0.09, 0.44, 0.90), where e₃₁,f is 0.91 C/m² in size and the film's relative permittivity is 16.6.", "In size, the largest longitudinal d is 17.6 pC/N, along (x, y, z) = (0.12, 0.00, 0.99). The largest voltage coefficient g of a plate with electrodes on its faces, which is d over the free crystal's permittivity, both along its normal, is 104 mV m/N, along (x, y, z) = (−0.13, 0.00, 0.99). The largest shear coefficient of any cut is 40.1 pC/N in size, with the field along (x, y, z) = (0.74, 0.00, 0.68), and the shear in a plane that contains the field. The hydrostatic coefficient, which is the polarisation that an equal pressure on all sides gives, is 7.8 pC/N in size.", "The crystal has no gap in r²SCAN, and a separate run found one of 0.38 eV in HSE06.", "The remaining notes are on the crystal's structure and ground state.", "The crystal's relaxation moved far from the starting structure.", "Another structure of this formula, one from OQMD in space group C2/m, lies 13 meV per atom below the crystal.", "The magnetic order is undecided, since the lowest states are too close to rank with confidence."]}, "run_times": {"this_property": ["r²SCAN+U single point, 4 runs (12 atoms, spin-polarised): from 17 s (36 k-points, light settings) to 33 s (60 k-points) on 4 vCPUs (Intel Xeon), summing to 1.8 min.", "r²SCAN+U single point (12 atoms, 288 k-points, spin-polarised): 16 s on 16 vCPUs (AMD EPYC).", "r²SCAN+U search for the lowest filling of the orbitals, 2 runs (12 atoms, 25 k-points, spin-polarised, light settings): 41 to 61 s each on 4 vCPUs (Intel Xeon).", "r²SCAN+U relaxation (12 atoms, 288 k-points, spin-polarised, 20 steps): 88 s on 16 vCPUs (AMD EPYC).", "PBEsol+U single point, 4 runs (12 atoms): from 27 s (60 k-points, spin-polarised) to 54 s (288 k-points) on 4 vCPUs (Intel Xeon), summing to 2.7 min.", "PBEsol+U search for the lowest filling of the orbitals (12 atoms, 25 k-points, spin-polarised, light settings): 84 s on 4 vCPUs (Intel Xeon).", "PBEsol+U relaxation, 2 runs (12 atoms, 288 k-points, spin-polarised, 12 steps): 38 to 92 s each on 16 vCPUs.", "PBEsol+U single point with band energies (12 atoms, 288 k-points, bands at 231 k-points): 10 s on 16 vCPUs (AMD EPYC).", "PBEsol+U single point with band energies, 2 runs (12 atoms, 288 k-points): 44 s (bands at 15 k-points) and 51 s (bands at 46 k-points) on 4 vCPUs (Intel Xeon).", "PBEsol+U DFPT Γ-point phonons, permittivity and Born charges with their ground state (12 atoms, 144 k-points, further k-points of its own for the field's response): 39 s on 16 vCPUs (AMD EPYC).", "PBEsol+U single point with Berry-phase polarisation, 9 runs (12 atoms, 1,014 k-points): 15 to 35 s each on 16 vCPUs, summing to 3.9 min.", "Together these used 2.9 vCPU-hours."]}}